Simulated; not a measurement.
{"title": "A matched pair for the selective deposition of Ru: RuCp₂, with no inhibitor, on H-terminated Si and on SiO₂", "precursor": "RuCp₂ [bis(cyclopentadienyl)ruthenium]", "co-reactant": "H₂ [hydrogen]", "series": ["Selective deposition: RuCp₂ [bis(cyclopentadienyl)ruthenium], with no inhibitor, on two surfaces. The first is each member in turn, and the second is amorphous SiO₂ with 4.1 OH per nm²", "Selective deposition: each precursor, with no inhibitor, on two surfaces. The first is Si(100)-(2×1), with one H on each dimer atom, and the second is amorphous SiO₂ with 4.1 OH per nm²"], "method": "Plane-wave PAW DFT, on periodic slabs. Learned potentials quenched any glass and proposed the poses and paths, and r²SCAN+rVV10 refined the lowest, so it gives the structures, bond lengths and charges. The other functionals' energies are single points on those structures, with hybrids only where the slab has a gap. A lower pose or path may exist, and only a few sorts of first reaction were searched.", "known_errors": "Such calculations failed our test of whether they predict a measured selectivity. A kinetic rule, which we fixed beforehand, turned their energies into a call of growth on one surface, on the other, or with no selectivity. It was right for 22 of 50 published cases (44%), where always saying “no selectivity” is right for 25. Of the 25 selective cases it got 6 and had 3 backwards, and it called 9 of the other 25 selective. Where all the functionals agreed it was right for 19 of 38. On 24 further cases it got 11, as does that same guess. This tests the slabs, the energies and that rule together, and says nothing of any one energy's accuracy. The simpler comparisons of rates that are given here weren't tested themselves, and neither they nor the methods' agreement should be read as a forecast of whether or where a film grows. Each surface is one small, ideal patch, which is taken to stay as it is. A rate is that of the most reactive site that was found, however scarce, so a face with few such sites can seem as reactive as one with many. Steps, grain boundaries, dirt, later reactions, the precursor's decomposition in the gas and the growth of nuclei are left out, so a ratio of first steps' rates isn't a film's selectivity. This method's transition states missed our check against measurements: r²SCAN+rVV10 put 18 of 19, mostly of small molecules on silicon and metals, lower against the gas than experiments do, and was off by 0.38 eV on average (76% of their mean size, or 3.7 decades in a rate at 250 °C), and rev-vdW-DF2 by 0.30 eV (59%). A second check judged r²SCAN+rVV10's mean errors by pass marks that we fixed beforehand. Its measurements are mostly of small molecules, and its desorptions mostly of weakly bound ones, near 200 K. The 55 free-energy barriers to desorption from metals were 22% off, mostly too high, which passes, but is no better than guessing one value for all (rev-vdW-DF2 was 30% off, mostly too low, and misses). Without Au and Ag r²SCAN+rVV10's error is 32%, which would miss. The 31 on bare oxides and graphite were 18% off, which passes (rev-vdW-DF2 was 29% off, and misses). The 20 prefactors of desorption were 1.5 decades off, mostly too high, which only just passes, but is no better than guessing one value for all. The 16 free-energy barriers to a first reaction on metals were 26% off, mostly too low, which misses (rev-vdW-DF2 was 26% off, mostly too low, and misses). The 14 free-energy barriers to a layer's decomposition on metals were 51% off, mostly too high, which misses, and is no better than guessing one value for all (rev-vdW-DF2 was 50% off, and misses). The worst was four times too high, in a perfect layer that left its fragments no free site, and 3 more layers gave no value. The 10 chances that a precursor reacts at a collision were 4.2 decades off, too high in 8, which misses, and is no better than guessing one value for all (rev-vdW-DF2 was 4.0 decades off, too high in 8, and misses). About half of those references are our estimates from the dose that saturates a face, whereas the calculation is for its best site. The 12 chances that H₂ or CH₄ reacts at a collision with a metal were 1.6 decades off, too high in 12, which passes (rev-vdW-DF2 was 1.0 decades off, too high in 10, and passes). The 43 full layers' densities were 27% off, which misses. On metals the outcome was right for 42 of 43 molecules that react on heating, and 18 of 27 that leave whole, which misses. Another 5 of its slowest cases hadn't ended. No rate was checked for a precursor of Mo, Ru or Hf, on a native oxide, or for any precursor on a layer. Our H-terminated Si(100) is taken to keep all its H, but a dimer's loss of H₂ costs only 2.2 eV on average in r²SCAN+rVV10. So a hot face has some bare dimers, whose reactions are left out, and can outweigh those that are given. The SiO₂ slab isn't in its lowest form. The values here count from the slab as it was prepared, unless they say otherwise.", "definitions": "Energies are electronic ones, in eV, with no zero-point term. A binding energy, a top and a reaction energy count from the surface and the molecule apart, and are negative where they lie lower. A reaction's top is its highest saddle, or what stands in for one, and its products may lie higher still. Its barrier is that top above the whole molecule's bound state, as it's given. No barrier was searched between that state and the gas or a path's start, so the desorption barrier is taken as the binding's size. A reaction's values are those of the site where its path was followed, and its product may lie lower at another. A table of the fastest reaction's rates takes each method's own fastest at each temperature. A star marks what is bound to the surface, and ·H a molecule or ligand that has taken up a hydrogen.", "rates": {"about": "Rates are by transition-state theory, from each named method's energies on r²SCAN+rVV10's structures, with a value for each temperature. The spread is the range of the methods' logarithms. rev-vdW-DF2 and optB88-vdW are close kin, so their agreement shows little. Gases are ideal, with their translation, rigid rotation, symmetry number and spin. Calculated vibrations are r²SCAN+rVV10's harmonic ones, of the whole molecule and of the surface's light atoms that it engages. A small imaginary one counts as real, and any under 50 cm⁻¹ is raised to that. Estimated vibrations come from a rule of ours, which turns a gas's rigid motions into soft vibrations and is fitted to calculated ones, so their prefactors are only typical ones. On 919 calculated states, most of them outside that fit, it misses the free energy's thermal part by 12% on average (about 13-fold in a rate at 280 °C), and by far more with bulky ligands, so it's shifted to match a like calculated state where there is one. Every site is taken to cover 0.2 nm², to match the calculated one, to ignore its neighbours and to trap each molecule that strikes it while it's empty. Desorption follows from that by detailed balance. “At once” marks a constant over kT/h, about 10¹³ s⁻¹, where this theory fails and no spread is given. A reaction's rate is how fast an unreacted site is converted for good, if that were its only reaction. A product can fall back until its by-product leaves, or until a further step uses it up, which is assumed to take a second. Only the time that a site spends unreacted is counted, unless a reaction's note says otherwise, so a rate can exceed that step's. The rate includes the wait for a molecule, so it can't exceed the collisions, and methods that all reach that limit may still differ on the barrier. Tunnelling, other conformers and a weakly bound molecule's free gliding are left out, so the spread isn't the whole error. These are single steps on an ideal face, and not rates of growth.", "celsius": [150, 250, 350], "pressures_Pa": {"precursor": 10, "co-reactant": 100}}, "surfaces": {"H-terminated Si": {"is": "Si(100)-(2×1), with one H on each dimer atom", "note": "This is the flat monohydride, whereas a wafer that was last cleaned in HF is rougher and richer in H.", "slab's_band_edges_from_the_vacuum_eV": {"r²SCAN+rVV10": {"highest_filled": -5.24, "lowest_empty": -3.56}, "HSE06-D3(BJ)": {"highest_filled": -5.49, "lowest_empty": -3.37}}}, "SiO₂": {"is": "amorphous SiO₂ with 4.1 OH per nm²", "note": "This is one patch of 1.5 nm² of one glass, whose sites differ from each other and from other patches'. It has strained small rings, and hollows about 5 Å deep.", "slab's_band_edges_from_the_vacuum_eV": {"r²SCAN+rVV10": {"highest_filled": -8.15, "lowest_empty": -1.93}, "HSE06-D3(BJ)": {"highest_filled": -9.09, "lowest_empty": -1.75}}}}, "precursor_on_the_clean_surfaces": {"H-terminated Si": {"cell": "1.18 nm², 80 atoms before the gas, 2×2 k-points and 510 eV", "whole_molecule": {"shortest_distances_Å": {"its Ru to the face's H": 3.23}, "binding_energy_eV": {"r²SCAN+rVV10": -0.56, "rev-vdW-DF2": -0.53, "optB88-vdW": -0.69, "HSE06-D3(BJ)": -0.68, "ωB97M-V": -0.67, "spread": "0.16 eV (29%)"}, "vibrations": "calculated", "desorption": {"log10_prefactor_per_second_at_250_C": 16.3, "log10_rate_constant_per_second": {"r²SCAN+rVV10": [10.9, 11.9, 12.6], "rev-vdW-DF2": [11.2, 12.2, 12.8], "optB88-vdW": [9.2, 10.6, 11.5], "HSE06-D3(BJ)": [9.4, 10.8, 11.6], "ωB97M-V": [9.6, 10.9, 11.7], "spread": [2.0, 1.6, 1.3]}}}, "fastest_reaction_by_r²SCAN+rVV10_at_250_C": {"equation": "Si–H* + RuCp₂ → Si–Ru(C₅H₅)* + CpH", "sort": "exchange of its C₅H₅ with the face's Si–H", "lengths_at_its_top_Å": {"Si–H, parting": 2.53, "H–C, forming": 1.61, "Ru–Si, forming": 2.44}, "barrier_eV": {"r²SCAN+rVV10": 1.82, "rev-vdW-DF2": 1.72, "optB88-vdW": 1.75, "HSE06-D3(BJ)": 1.84, "spread": "0.12 eV (7%)"}, "top_eV": {"r²SCAN+rVV10": 1.26, "rev-vdW-DF2": 1.19, "optB88-vdW": 1.06, "HSE06-D3(BJ)": 1.16, "spread": "0.20 eV (16%)"}, "reaction_energy_with_the_by_product_in_the_gas_eV": {"r²SCAN+rVV10": 1.54, "rev-vdW-DF2": 1.44, "optB88-vdW": 1.38, "HSE06-D3(BJ)": 1.54, "spread": "0.16 eV (10%)"}, "the_same_with_the_product_settled_to_a_lower_form_which_the_rates_do_not_use_eV": {"r²SCAN+rVV10": 1.32, "rev-vdW-DF2": 1.25, "optB88-vdW": 1.18, "HSE06-D3(BJ)": 1.34, "spread": "0.16 eV (12%)"}, "desorption_barrier_of_the_by_product_eV": {"r²SCAN+rVV10": 1.04, "rev-vdW-DF2": 0.94, "optB88-vdW": 1.06, "HSE06-D3(BJ)": 1.12, "spread": "0.18 eV (17%)"}, "vibrations": "calculated", "log10_prefactor_per_second_at_250_C": 12.9}, "log10_rate_of_the_fastest_reaction_per_site_per_second": {"r²SCAN+rVV10": [-15.2, -12.1, -10.1], "rev-vdW-DF2": [-14.3, -11.5, -9.5], "optB88-vdW": [-12.8, -10.2, -8.5], "HSE06-D3(BJ)": [-14.4, -11.3, -9.3], "spread": [2.4, 1.9, 1.6]}, "other_reactions": [{"equation": "RuCp₂ → Ru(C₅H₅)* + C₅H₅*, with further changes of bonds, opening one of the face's Si–Si bonds", "doubts": ["Some of these results are doubtful; see the notes after them."], "r²SCAN+rVV10": {"top_eV": 1.9, "reaction_energy_eV": 1.61}, "notes_on_the_results": {"doubts": ["At 250 °C its product mostly falls back.", "A stretch of its way has no located saddle, and a higher one may lie there.", "One of its bonds parts where no saddle was located, so its saddle is that of another stage.", "Bonds other than its own changed too, and the energies include that."]}}]}}, "co_reactant_on_the_clean_surface": {"H-terminated Si": {"cell": "1.18 nm², 80 atoms before the gas, 2×2 k-points and 510 eV", "whole_molecule": {"shortest_distances_Å": {"its H to the face's H": 2.64}, "binding_energy_eV": {"r²SCAN+rVV10": -0.04, "rev-vdW-DF2": -0.05, "optB88-vdW": -0.07, "HSE06-D3(BJ)": -0.08, "ωB97M-V": -0.08, "spread": "0.04 eV"}, "vibrations": "calculated", "desorption": {"log10_prefactor_per_second_at_250_C": 12.4, "log10_rate_constant_per_second": {"r²SCAN+rVV10": ["at once", 12.9, 12.8], "rev-vdW-DF2": [12.8, 12.8, 12.7], "optB88-vdW": [12.6, 12.6, 12.6], "HSE06-D3(BJ)": [12.5, 12.5, 12.4], "ωB97M-V": [12.5, 12.5, 12.5], "spread": [null, 0.4, 0.4]}}}, "fastest_reaction_by_r²SCAN+rVV10_at_250_C": {"equation": "H₂ → H* + H*, opening one of the face's Si–Si bonds", "sort": "scission of its H–H bond", "lengths_at_its_top_Å": {"H–H, parting": 0.88, "Si–Si, parting": 3.15, "H–Si, forming": 1.79}, "barrier_eV": {"r²SCAN+rVV10": 2.54, "rev-vdW-DF2": 2.47, "optB88-vdW": 2.51, "HSE06-D3(BJ)": 2.5, "ωB97M-V": 2.72, "spread": "0.25 eV (10%)"}, "top_eV": {"r²SCAN+rVV10": 2.5, "rev-vdW-DF2": 2.42, "optB88-vdW": 2.44, "HSE06-D3(BJ)": 2.42, "ωB97M-V": 2.64, "spread": "0.22 eV (9%)"}, "reaction_energy_eV": {"r²SCAN+rVV10": -0.21, "rev-vdW-DF2": -0.17, "optB88-vdW": -0.25, "HSE06-D3(BJ)": -0.23, "ωB97M-V": -0.33, "spread": "0.16 eV (76%)"}, "vibrations": "calculated", "log10_prefactor_per_second_at_250_C": 10.6}, "log10_rate_of_the_fastest_reaction_per_site_per_second": {"r²SCAN+rVV10": [-25.9, -20.1, -16.2], "rev-vdW-DF2": [-24.8, -19.3, -15.5], "optB88-vdW": [-25.2, -19.5, -15.7], "HSE06-D3(BJ)": [-24.8, -19.3, -15.5], "ωB97M-V": [-27.5, -21.5, -17.3], "spread": [2.7, 2.2, 1.8]}}}, "co_reactant_on_what_the_precursor_leaves_at_250_C": {"H-terminated Si": {"the_fragment": "It's the product of Si–H* + RuCp₂ → Si–Ru(C₅H₅)* + CpH. The fragment is taken as given. By r²SCAN+rVV10 at 250 °C and 10 Pa it forms at 10^-12.1 s⁻¹ for each site. An atom that is called the face's may be the fragment's.", "cell": "1.18 nm², 90 atoms before the gas, 2×2 k-points and 510 eV", "whole_molecule": {"shortest_distances_Å": {"its H to the face's Ru": 3.68}, "binding_energy_eV": {"r²SCAN+rVV10": -0.05, "rev-vdW-DF2": -0.05, "optB88-vdW": -0.07, "HSE06-D3(BJ)": -0.07, "spread": "0.02 eV"}, "vibrations": "calculated", "desorption": {"log10_prefactor_per_second_at_250_C": 12.3, "log10_rate_constant_per_second": {"r²SCAN+rVV10": [12.8, 12.7, 12.6], "rev-vdW-DF2": [12.7, 12.6, 12.6], "optB88-vdW": [12.5, 12.5, 12.4], "HSE06-D3(BJ)": [12.5, 12.5, 12.4], "spread": [0.3, 0.2, 0.2]}}}, "fastest_reaction_by_r²SCAN+rVV10_at_250_C": {"equation": "Ru(C₅H₅)* + H₂ → RuH* + CpH", "doubts": ["Some of these results are doubtful; see the notes after them."], "sort": "transfer of its hydrogen to the fragment's C₅H₅", "lengths_at_its_top_Å": {"H–H, parting": 0.75, "H–C, forming": 4.21, "Ru–H, forming": 2.91}, "barrier_eV": {"r²SCAN+rVV10": 0.07, "rev-vdW-DF2": 0.12, "optB88-vdW": 0.12, "HSE06-D3(BJ)": 0.06, "spread": "0.06 eV"}, "top_eV": {"r²SCAN+rVV10": 0.02, "rev-vdW-DF2": 0.07, "optB88-vdW": 0.05, "HSE06-D3(BJ)": 0.0, "spread": "0.07 eV"}, "reaction_energy_with_the_by_product_in_the_gas_eV": {"r²SCAN+rVV10": 1.76, "rev-vdW-DF2": 1.73, "optB88-vdW": 1.75, "HSE06-D3(BJ)": 1.62, "spread": "0.14 eV (8%)"}, "desorption_barrier_of_the_by_product_eV": {"r²SCAN+rVV10": 2.07, "rev-vdW-DF2": 1.97, "optB88-vdW": 1.96, "HSE06-D3(BJ)": 1.91, "spread": "0.16 eV (8%)"}, "vibrations": "calculated", "log10_prefactor_per_second_at_250_C": 11.0, "notes_on_the_results": {"doubts": ["By r²SCAN+rVV10 at 250 °C its product mostly falls back, so its rate rests on the assumed further step, and would be higher if that is quicker."]}}, "log10_rate_of_the_fastest_reaction_per_site_per_second": {"r²SCAN+rVV10": [-8.4, -7.7, -6.0], "rev-vdW-DF2": [-8.2, -8.1, -5.8], "optB88-vdW": [-8.5, -8.4, -5.9], "HSE06-D3(BJ)": [-9.8, -7.5, -4.9], "spread": [1.6, 0.9, 1.1]}}, "SiO₂": {"the_fragment": "It's the product of O–H* + RuCp₂ → O–Ru(C₅H₅)* + CpH. The fragment is taken as given. An atom that is called the face's may be the fragment's.", "cell": "1.45 nm², 111 atoms before the gas, 1×1 k-points and 540 eV", "whole_molecule": {"shortest_distances_Å": {"its H to the face's Ru": 1.76}, "its_most_stretched_bond": "H–H, by 13%", "bader_charge_of_the_bound_molecule_e": -0.02, "binding_energy_eV": {"r²SCAN+rVV10": -0.39, "rev-vdW-DF2": -0.32, "optB88-vdW": -0.32, "HSE06-D3(BJ)": -0.38, "ωB97M-V": -0.4, "spread": "0.08 eV (21%)"}, "vibrations": "calculated", "desorption": {"log10_prefactor_per_second_at_250_C": 15.2, "log10_rate_constant_per_second": {"r²SCAN+rVV10": [11.8, 12.4, 12.9], "rev-vdW-DF2": [12.6, "at once", "at once"], "optB88-vdW": [12.6, "at once", "at once"], "HSE06-D3(BJ)": [11.9, 12.5, 13.0], "ωB97M-V": [11.7, 12.3, 12.8], "spread": [0.9, null, null]}}}, "fastest_reaction_by_r²SCAN+rVV10_at_250_C": {"equation": "Ru(C₅H₅)* + H₂ → RuH* + CpH", "doubts": ["Some of these results are doubtful; see the notes after them."], "sort": "transfer of its hydrogen to the fragment's C₅H₅", "lengths_at_its_top_Å": {"H–H, parting": 3.1, "H–C, forming": 1.1, "Ru–H, forming": 1.58}, "barrier_eV": {"r²SCAN+rVV10": 1.33, "rev-vdW-DF2": 1.29, "optB88-vdW": 1.24, "HSE06-D3(BJ)": 1.42, "ωB97M-V": 1.52, "spread": "0.28 eV (21%)"}, "top_eV": {"r²SCAN+rVV10": 0.94, "rev-vdW-DF2": 0.97, "optB88-vdW": 0.92, "HSE06-D3(BJ)": 1.04, "ωB97M-V": 1.13, "spread": "0.21 eV (22%)"}, "reaction_energy_with_the_by_product_in_the_gas_eV": {"r²SCAN+rVV10": 4.0, "rev-vdW-DF2": 4.14, "optB88-vdW": 4.1, "HSE06-D3(BJ)": 3.87, "ωB97M-V": 3.74, "spread": "0.40 eV (10%)"}, "the_same_with_the_product_settled_to_a_lower_form_which_the_rates_do_not_use_eV": {"r²SCAN+rVV10": 2.6, "rev-vdW-DF2": 2.95, "optB88-vdW": 2.92, "HSE06-D3(BJ)": 2.49, "ωB97M-V": 2.49, "spread": "0.46 eV (18%)"}, "desorption_barrier_of_the_by_product_eV": {"r²SCAN+rVV10": 4.0, "rev-vdW-DF2": 4.05, "optB88-vdW": 4.04, "HSE06-D3(BJ)": 3.75, "ωB97M-V": 3.51, "spread": "0.54 eV (14%)"}, "vibrations": "calculated", "log10_prefactor_per_second_at_250_C": 12.4, "notes_on_the_results": {"doubts": ["By r²SCAN+rVV10 at 250 °C its product mostly falls back, so its rate rests on the assumed further step, and would be higher if that is quicker.", "Another proposed path, which might be lower, came to nothing in DFT."]}}, "log10_rate_of_the_fastest_reaction_per_site_per_second": {"r²SCAN+rVV10": [-12.3, -11.9, -11.7], "rev-vdW-DF2": [-13.2, -12.7, -12.3], "optB88-vdW": [-12.9, -12.4, -12.1], "HSE06-D3(BJ)": [-13.6, -12.9, -12.5], "ωB97M-V": [-15.0, -14.1, -13.5], "spread": [2.7, 2.2, 1.8]}, "other_reactions": [{"equation": "Ru(C₅H₅)* + H₂ → RuH(C₅H₅)* + H*, with that H on an atom that held the fragment", "r²SCAN+rVV10": {"top_eV": 0.51, "reaction_energy_eV": 0.4}, "notes_on_the_results": {"doubts": ["At 250 °C its product mostly falls back."]}}]}}, "comparison": {"about": "These are calculated steps on ideal slabs, and no forecast of whether or where a film grows, even where the methods agree. A rule that we built on such steps called 22 of 50 published cases of selective deposition rightly (44%), where always saying “no selectivity” gets 25. What follows comes from the same states as the rates above. The precursor's uptake is how often an empty site gains it for at least a second. Where the bound molecule stays that long, every collision is assumed to count, less any that a calculated saddle before that state turns back. Otherwise it's the collisions times the chance of its likeliest reaction that leaves its central atom there. It has a range where a product can fall back or carry that atom off, or where the whole molecule, if it ignored its neighbours, would fill most sites but leaves within a second, as the further step that uses that state up takes a second or no time. Where r²SCAN+rVV10 has a by-product leave within that second, its calculated exit is the further step, and gives no range.", "log10_of_the_precursor's_uptake_on_H-terminated Si_over_that_on_SiO₂": {"r²SCAN+rVV10": ["-7.0 to -2.2", -1.7, -2.0], "rev-vdW-DF2": ["-5.5 to -1.2", -1.1, -1.5], "optB88-vdW": ["-8.7 to -3.9", -2.8, -2.9], "HSE06-D3(BJ)": ["-4.0 to -0.4", -0.8, -1.2], "spread": [4.7, 2.0, 1.7]}, "at_250_C": "By r²SCAN+rVV10, on H-terminated Si the precursor is taken up by reacting (Si–H* + RuCp₂ → Si–Ru(C₅H₅)* + CpH), at under 10^-10 s⁻¹. On SiO₂ the precursor is taken up by reacting (O–H* + RuCp₂ → O–Ru(C₅H₅)* + CpH), at under 10^-10 s⁻¹. Its calculated uptake is at least tenfold faster on SiO₂ by r²SCAN+rVV10, rev-vdW-DF2 and optB88-vdW, but within tenfold on the two by HSE06-D3(BJ). It's under 10^-4 s⁻¹ on both by all 4 methods."}, "run_times": {"about": "Measured hours of all the calculations that this pair draws on, most of which other records share. A card is a GPU.", "programs": ["dft", "dft", "PET-MAD-S 1.6.0", "simple-dftd3 1.7"], "r²SCAN+rVV10": {"core_hours": 499.8}, "rev-vdW-DF2": {"core_hours": 16.32}, "optB88-vdW": {"core_hours": 25.21}, "HSE06-D3(BJ)": {"core_hours": 100.73, "card_hours": 0.09}, "ωB97M-V": {"core_hours": 120.27, "card_hours": 0.22}, "searches, and other runs": {"core_hours": 254.6, "card_hours": 0.24}}}